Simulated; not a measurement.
{"formula": "Ba3Ga2Al3", "space_group": "P6_3/mmc", "property": "phonon spectrum", "method": {"name": "harmonic phonons by finite displacements in r²SCAN", "program": "The DFT code for the forces and phonopy 4.13 for the interpolation, with our own scripts for the force constants and sums", "known_error": "In our tests on crystals that r²SCAN makes metals without moments, the entropy at 298 K was typically 2% from the measured one and at worst 13% too low (13 crystals), the highest optical frequency at Γ, without any longitudinal shift, typically 4% and at worst 14% (14), and the zone's boundary wasn't tested."}, "notes": ["The force constants are from frozen waves at 4 distinct wavevectors, on a superlattice that is at least 11 Å across. The softest waves were calculated again with more k-points.", "The electrons are smeared by 0.15 eV, which weakens any anomaly that comes from the Fermi surface.", "The sums over the modes are given whether or not the crystal survives to each temperature, and leave out anharmonicity, thermal expansion and the electrons' part.", "The k-points can move a metal's low modes far: in our tests a denser mesh raised one by half in one metal, and made a large imaginary one real in another.", "An instability that the Fermi surface causes between the calculated wavevectors could be missed, as could a weak one to a uniform strain.", "The Debye temperature is that of a Debye spectrum with the same mean frequency, and can lie far from the usual one, which rests on the sound waves.", "The dispersion's lines are in the reciprocal axes of the conventional cell, and run from Γ up to the wave that doubles the primitive cell. A point with * is interpolated, which is least sure for the lowest branches, and can make a real mode imaginary."], "values": {"has_imaginary_modes": false, "highest_frequency_cm-1": 272, "optical_frequencies_at_gamma_cm-1": [32, 32, 43, 43, 51, 51, 62, 62, 73, 81, 81, 89, 89, 90, 95, 105, 110, 110, 111, 111, 116, 116, 116, 118, 118, 125, 127, 174, 174, 176, 176, 197, 197, 200, 200, 208, 208, 213, 213, 216, 216, 235, 237, 270, 272], "frequencies_at_zone_boundary_cm-1": {"M": [20, 20, 39, 43, 44, 46, 68, 69, 78, 79, 81, 81, 83, 85, 87, 89, 91, 92, 93, 104, 105, 105, 106, 109, 110, 110, 111, 114, 116, 116, 184, 185, 199, 202, 210, 212, 214, 216, 219, 220, 221, 222, 225, 225, 249, 250, 250, 251], "L": [21, 21, 40, 40, 45, 45, 70, 70, 72, 72, 83, 83, 85, 85, 87, 87, 90, 90, 100, 100, 106, 106, 107, 107, 110, 110, 114, 114, 116, 116, 185, 185, 201, 201, 211, 211, 215, 215, 220, 220, 221, 221, 225, 225, 250, 250, 250, 250], "A": [25, 25, 25, 25, 28, 28, 51, 51, 59, 59, 59, 59, 85, 85, 85, 85, 92, 92, 111, 111, 111, 111, 113, 113, 117, 117, 117, 117, 126, 126, 176, 176, 176, 176, 199, 199, 199, 199, 208, 208, 215, 215, 215, 215, 236, 236, 272, 272]}, "dispersion_cm-1": {"(ζ, 0, 0)": {"ζ = 0": [0, 0, 0, 32, 32, 43, 43, 51, 51, 62, 62, 73, 81, 81, 89, 89, 90, 95, 105, 110, 110, 111, 111, 116, 117, 117, 118, 118, 125, 127, 174, 174, 176, 176, 197, 197, 200, 200, 208, 208, 213, 213, 216, 216, 235, 237, 270, 272], "ζ = 1/4*": [21, 25, 35, 37, 46, 48, 50, 57, 67, 67, 71, 72, 81, 87, 89, 89, 91, 92, 102, 105, 106, 107, 109, 110, 111, 113, 114, 116, 120, 124, 181, 182, 188, 191, 203, 206, 208, 209, 213, 213, 214, 215, 217, 218, 244, 244, 262, 263], "ζ = 1/2": [20, 20, 39, 43, 44, 46, 68, 69, 78, 79, 81, 81, 83, 85, 87, 89, 91, 92, 93, 104, 105, 105, 106, 109, 110, 110, 111, 114, 116, 116, 184, 185, 199, 202, 210, 212, 214, 216, 219, 220, 221, 222, 225, 225, 249, 250, 250, 251]}, "(ζ, ζ, 0)": {"ζ = 0": [0, 0, 0, 32, 32, 43, 43, 51, 51, 62, 62, 73, 81, 81, 89, 89, 90, 95, 105, 110, 110, 111, 111, 116, 117, 117, 118, 118, 125, 127, 174, 174, 176, 176, 197, 197, 200, 200, 208, 208, 213, 213, 216, 216, 235, 237, 270, 272], "ζ = 1/3*": [17, 22, 39, 39, 42, 42, 81, 81, 82, 82, 82, 83, 85, 86, 86, 86, 89, 89, 95, 98, 98, 102, 103, 103, 106, 106, 114, 114, 119, 123, 191, 191, 207, 207, 209, 210, 214, 214, 215, 216, 223, 223, 231, 231, 246, 246, 251, 251], "ζ = 1/2": [20, 20, 39, 43, 44, 46, 68, 69, 78, 79, 81, 81, 83, 85, 87, 89, 91, 92, 93, 104, 105, 105, 106, 109, 110, 110, 111, 114, 116, 116, 184, 185, 199, 202, 210, 212, 214, 216, 219, 220, 221, 222, 225, 225, 249, 250, 250, 251]}, "(0, 0, ζ)": {"ζ = 0": [0, 0, 0, 32, 32, 43, 43, 51, 51, 62, 62, 73, 81, 81, 89, 89, 90, 95, 105, 110, 110, 111, 111, 116, 117, 117, 118, 118, 125, 127, 174, 174, 176, 176, 197, 197, 200, 200, 208, 208, 213, 213, 216, 216, 235, 237, 270, 272], "ζ = 1/4*": [13, 13, 19, 31, 36, 36, 37, 55, 55, 61, 61, 66, 82, 82, 88, 88, 90, 94, 108, 110, 110, 111, 111, 115, 117, 117, 118, 118, 125, 127, 175, 175, 177, 177, 197, 197, 199, 199, 208, 208, 214, 214, 216, 216, 235, 236, 271, 272], "ζ = 1/2": [25, 25, 25, 25, 28, 28, 51, 51, 59, 59, 59, 59, 85, 85, 85, 85, 92, 92, 111, 111, 111, 111, 113, 113, 117, 117, 117, 117, 126, 126, 176, 176, 176, 176, 199, 199, 199, 199, 208, 208, 215, 215, 215, 215, 236, 236, 272, 272]}}, "density_of_states": {"bin_width_cm-1": 20, "percent_of_modes": [1, 6, 8, 8, 17, 20, 3, 0, 1, 6, 17, 5, 7, 1]}, "mean_frequency_cm-1": 133, "mean_frequency_by_element_cm-1": {"Ba": 74, "Ga": 118, "Al": 203}, "debye_temperature_of_the_mean_frequency_K": 255, "widest_gap_cm-1": 47, "branch_groups": [{"branches": 30, "range_cm-1": [0, 127], "kinetic_energy_percent": {"Ba": 59, "Ga": 34}}, {"branches": 18, "range_cm-1": [174, 272], "kinetic_energy_percent": {"Al": 88}}], "zero_point_energy_meV_per_atom": 24.8, "vibrational_free_energy_meV_per_atom": {"50 K": 23, "100 K": 17, "200 K": -9, "298 K": -46, "600 K": -203, "1000 K": -472}, "vibrational_entropy_J_per_K_mol_atoms": {"50 K": 7.1, "100 K": 17.1, "200 K": 31.5, "298 K": 40.8, "600 K": 57.9, "1000 K": 70.5}, "isochoric_heat_capacity_J_per_K_mol_atoms": {"50 K": 10.6, "100 K": 18.1, "200 K": 22.7, "298 K": 23.9, "600 K": 24.7, "1000 K": 24.8}, "isochoric_specific_heat_at_298_K_J_per_g_K": 0.302, "mean_on_site_force_constant_N_per_m": {"Ba": 53, "Ga": 66, "Al": 69}, "rms_displacement_along_one_axis_at_298_K_Å": {"Ba": 0.154, "Ga": 0.109, "Al": 0.107}, "rms_displacement_along_one_axis_at_0_K_Å": {"Ba": 0.047, "Ga": 0.049, "Al": 0.059}, "rms_displacement_by_axis_at_298_K_Å": {"Ba": {"c": 0.199, "perpendicular to c": 0.125}, "Ga": {"c": 0.106, "perpendicular to c": 0.111}, "Al": {"c": 0.107, "perpendicular to c": 0.106}}}, "structure": {"cell": {"a": 5.917, "c": 14.858}, "sites": [["Ba", "2a", 0, 0, 0], ["Ba", "4f", "1/3", "2/3", 0.1228], ["Ga", "4f", "1/3", "2/3", 0.6133], ["Al", "6h", 0.839, 0.678, 0.25]], "relaxed_in": "r²SCAN", "starting_structure": "a calculated one from the Materials Project"}, "ground_state": {"method": "r²SCAN", "program": "dft", "energy_above_hull_meV_per_atom": 0, "magnetic_order": "none"}, "notes_on_the_results": {"notes": ["The zone's boundary is listed only where a wave doubles the cell. The softest mode there has 99% of its kinetic energy on Ba, and moves the atoms mostly along c. Ba moves furthest."]}, "run_times": {"this_property": ["r²SCAN single point, 52 runs: from 13 s (16 atoms, 400 k-points) to 8.2 min (32 atoms, 576 k-points) on 16 vCPUs (AMD EPYC), summing to 3.5 h.", "phonopy, phonon spectrum and thermal properties from given force constants (16 atoms): 1 s on 4 vCPUs (AMD EPYC).", "phonopy, phonon density of states from given force constants (16 atoms): 1 s on 4 vCPUs (AMD EPYC).", "phonopy, phonon dispersion from given force constants (16 atoms): 1 s on 4 vCPUs (AMD EPYC).", "Together these used 55 vCPU-hours."]}}